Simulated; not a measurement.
{"formula": "MnGaSn", "space_group": "I4/mmm", "property": "surface energy and work function", "of": {"face": "(0 0 1)", "termination": "Sn, with Ga at 0.24 Å beneath it as cut"}, "method": {"name": "r²SCAN on a slab", "program": "dft", "known_error": "In our r²SCAN tests on four faces of Fe and Ni, work functions were 0.25 to 1.0 eV too low, and Fe's mean surface energy matched measurement; other magnets' are untested."}, "notes": ["The slab was started in the crystal's magnetic order, and no other was tried at the face.", "The surface stress is rough: in our test on one face of a metal, it went from 0.8 to 1.9 N/m with the mesh and the thickness.", "The moments are sizes, for each element's outermost atoms, however deep those lie. Each is within a sphere whose radius is about 0.4 of its atom's shortest bond, so a change in that bond at the face changes the value by that alone.", "The cut breaks 11.0 Ga–Sn (2.73 Å) bonds per nm², for the two new faces together.", "The slab is bare and stoichiometric. A learned potential (PET-OMat) chose its cut and starting positions, from which r²SCAN relaxed it. A reconstruction may have been missed, and no other thickness was tried.", "The values leave out spin–orbit coupling.", "The remaining notes are on the crystal's structure and ground state.", "r²SCAN puts grey tin, the reference for Sn, about 0.1 eV per atom too far below white tin, the metal (against the real difference in Mehl et al., arXiv:2010.07168). So a metal's formation energy can be about 0.1 eV too high for each Sn atom, as our fit to measured intermetallics also finds, with a wide scatter. That changes its energy above the hull only where elemental Sn is a competing phase.", "r²SCAN can give a metal moments that are too large, or that the real one lacks, and can choose the wrong order.", "r²SCAN's large moments on Mn made several metals' volumes over 5% too large in our tests."], "caution": "The crystal's structure or ground state is in some doubt; see the notes after the results.", "values": {"surface_energy_J_per_m2": 0.76, "work_function_eV": 4.66, "tensile_surface_stress_averaged_over_directions_N_per_m": 1.2, "outer_atoms_move_out_from_slab_middle_A": {"Sn": 0.22}, "moment_within_spheres_of_topmost_atoms_μB": {"Mn": 3.72}, "their_moment_within_spheres_in_the_crystal_μB": {"Mn": 3.63}}, "structure": {"cell": {"a": 4.257, "c": 12.514}, "sites": [["Mn", "4c", 0, 0.5, 0], ["Ga", "4e", 0, 0, 0.1315], ["Sn", "4e", 0, 0, 0.3495]], "relaxed_in": "r²SCAN", "starting_structure": "a calculated one from the Alexandria database", "slab": {"atoms": 12, "thickness_A": 12.5, "surface_cell": {"a": 4.26, "b": 4.26, "gamma": 90.0}}}, "ground_state": {"method": "r²SCAN", "program": "dft", "energy_above_hull_meV_per_atom": 77, "magnetic_order": "antiferromagnetic", "kind_of_order_is_decided_in_this_method": false}, "notes_on_the_results": {"notes": ["The remaining notes are on the crystal's structure and ground state.", "The magnetic order is undecided, since the lowest states are too close to rank with confidence."]}, "run_times": {"this_property": ["The learned potential PET-OMat, first guess at the structure, which DFT may not use (12 atoms): 9 s on 4 vCPUs (Intel Xeon).", "The learned potential PET-OMat, screening and relaxations of candidate slabs, 3 runs (at most 96 atoms): from 51 s (1 face) to 3.2 min (12 faces) on 16 vCPUs, summing to 5.3 min.", "r²SCAN relaxation in a fixed cell (12 atoms, 81 k-points, spin-polarised, cell with vacuum, 4 steps): 31 s on 4 vCPUs (Intel Xeon 6975P-C).", "r²SCAN single point, 2 runs (12 atoms, spin-polarised): 43 s (1,014 k-points) and 57 s (169 k-points, cell with vacuum) on 4 vCPUs (Intel Xeon).", "r²SCAN relaxation in a fixed cell, 4 runs (spin-polarised, cell with vacuum): from 2.2 min (48 atoms, 18 k-points, 5 steps) to 8.7 min (36 atoms, 27 k-points, 8 steps) on 16 vCPUs (Intel Xeon), summing to 19 min.", "r²SCAN single point, 7 runs (spin-polarised): from 28 s (12 atoms, 1,105 k-points) to 12 min (72 atoms, 35 k-points, cell with vacuum) on 16 vCPUs (Intel Xeon), summing to 30 min.", "Together these used 15 vCPU-hours.", "These runs were for 5 cuts of its faces together."]}}